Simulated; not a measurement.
{"formula": "AgBiMoO5", "space_group": "C2/c", "property": "spin–orbit splittings at the band edges", "method": {"name": "r²SCAN with spin–orbit coupling", "program": "dft", "known_error": "In our tests on 11 semiconductors with no atom heavier than tellurium, r²SCAN's split-off energies were typically 5% under the measured ones (in Carrier and Wei, arXiv:cond-mat/0403409), while its gaps are usually too narrow, and its spin splittings have had only one test against measurement (Sakano et al., arXiv:1205.3005)."}, "notes": ["The bands, and so the gap, were made self-consistent with spin–orbit coupling, with no atom moved.", "The crystal has an inversion, which with time reversal keeps every level twofold, so no band's spins are split.", "Coordinates of k are in the reciprocal axes of the conventional cell.", "The remaining notes are on the crystal's structure and ground state.", "r²SCAN puts Cu's and Ag's filled d levels too high, so such a compound's gap is typically 0.8 to 1.5 eV too narrow, and can close."], "caution": "Some of these results are doubtful; see the notes after them.", "structure": {"cell": {"a": 8.715, "b": 9.2, "c": 8.541, "beta": 118.55}, "sites": [["Ag", "4e", 0, 0.3027, 0.25], ["Bi", "4a", 0, 0, 0], ["Mo", "4e", 0, 0.6359, 0.25], ["O", "4e", 0, 0.0729, 0.25], ["O", "8f", 0.013, 0.2515, 0.5897], ["O", "8f", 0.187, 0.4785, 0.8541]], "relaxed_in": "r²SCAN", "starting_structure": "a calculated one from the Alexandria database"}, "values": {"r²SCAN_gap_without_the_coupling_eV": 0.92, "r²SCAN_gap_with_the_coupling_eV": 0.83, "valence_top_at": "zone-boundary point k = (0.5, 0.5, 0)", "conduction_bottom_at": "Γ", "valence_spin_splitting_meV": 0, "valence_spin_splitting_coefficient_α_eV_Å": 0, "conduction_spin_splitting_meV": 0, "conduction_spin_splitting_coefficient_α_eV_Å": 0}, "ground_state": {"method": "r²SCAN", "program": "dft", "energy_above_hull_meV_per_atom": 148, "magnetic_order": "none"}, "notes_on_the_results": {"notes": ["In so narrow a gap the coupling may have inverted the bands, which this calculation doesn't check.", "Without the coupling, neither edge is a threefold level that lies clear of the other bands, so no split-off energy is given."]}, "run_times": {"this_property": ["r²SCAN+SOC single point with band energies (16 atoms, 54 k-points, with a search for the band edges over many further k-points): 56 s on 16 vCPUs (AMD EPYC)."]}}